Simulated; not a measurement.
{"formula": "Mo2O3(PO4)2", "space_group": "P2_1/m", "property": "effective masses", "method": {"name": "r²SCAN without spin–orbit coupling or phonons, as the bare bands' conductivity masses, averaged over each edge's carriers at 300 K", "program": "The DFT code and BoltzTraP2 26.3.1"}, "notes": ["A carrier's mass is the harmonic mean over directions.", "The distance to the next band is the least at one k-point, among the states within 0.1 eV of the edge.", "Values are capped at 50 mₑ. A heavier mass is only rough, and the interpolation's noise can make it far too light.", "Coordinates of k are in the reciprocal axes of the conventional cell.", "The remaining notes are on the crystal's structure and ground state.", "The gap in r²SCAN is typically 20 to 30% too narrow, by our tests."], "caution": "Some of these results are doubtful; see the notes after them.", "structure": {"cell": {"a": 7.54, "b": 6.349, "c": 9.037, "beta": 105.06}, "sites": [["Mo", "2e", 0.1035, 0.25, 0.2142], ["Mo", "2e", 0.3258, 0.25, 0.6496], ["P", "2e", 0.5657, 0.25, 0.3822], ["P", "2e", 0.9913, 0.25, 0.8317], ["O", "2e", 0.1005, 0.25, 0.7048], ["O", "2e", 0.1275, 0.25, 0.9863], ["O", "2e", 0.145, 0.25, 0.4135], ["O", "2e", 0.3996, 0.25, 0.2493], ["O", "2e", 0.4699, 0.25, 0.8225], ["O", "2e", 0.5187, 0.25, 0.5393], ["O", "2e", 0.8734, 0.25, 0.1553], ["O", "4f", 0.1347, 0.5578, 0.199], ["O", "4f", 0.3108, 0.5545, 0.6173]], "relaxed_in": "r²SCAN", "starting_structure": "a calculated one from the Alexandria database"}, "values": {"electron_mass_mₑ": 7.8, "electron_masses_by_direction_mₑ": {"along b": 3.9, "at 17° from a": 9.4, "at 17° from the normal to the ab plane": "over 50"}, "electron_density_of_states_mass_mₑ": 10, "effective_density_of_conduction_states_at_300_K_per_cm3": 7.9e+20, "conduction_bottom_at": "near k = (0, 0.2, 0.5)", "distance_to_the_next_conduction_band_eV": 0.16, "hole_mass_mₑ": 3.6, "hole_masses_by_direction_mₑ": {"along b": 1.5, "at 2° from [101]": 6.7, "at 13° from [10−1]": 36}, "hole_density_of_states_mass_mₑ": 6.1, "effective_density_of_valence_states_at_300_K_per_cm3": 3.8e+20, "valence_top_at": "zone-boundary point k = (0.5, 0, 0)", "distance_to_the_next_valence_band_eV": 0.28}, "ground_state": {"method": "r²SCAN", "program": "dft", "energy_above_hull_meV_per_atom": 7, "magnetic_order": "none"}, "notes_on_the_results": {"notes": ["Electrons, whose edge lies at a point near k = (0, 0.2, 0.5): 3.87 mₑ along b, 9.36 at 17° from a and 56 at 17° from the normal to the ab plane, with a harmonic mean of 7.83. Their density-of-states mass, with all bands and valleys, is 9.96 mₑ. At the edge's own wavevector, the next band lies 0.50 eV higher. Among the states within 0.1 eV of the edge, that vertical distance falls to about 0.16 eV.", "HSE06 puts the valence top at zone-boundary point k = (0, 0, 0.5), so the holes' masses may differ from these.", "The remaining notes are on the crystal's structure and ground state.", "The crystal lies 7 meV per atom above another structure of this formula, one built by analogy with a form of W₂P₂O₁₁, in space group Pnma."], "on_the_method": {"known_error": "We have no test on bands as narrow as its electrons' and holes', whose masses depend strongly on the functional, and whose real carriers often hop as small polarons."}}, "run_times": {"this_property": ["r²SCAN single point with band energies, 6 runs (30 atoms, 24 k-points): from 14 s (bands at 46 k-points) to 44 s (bands at 244 k-points) on 16 vCPUs, summing to 2.9 min.", "r²SCAN single point with band energies (30 atoms, 24 k-points, bands at 2 k-points): 15 s on 4 vCPUs (AMD EPYC).", "BoltzTraP2, band interpolation and Boltzmann transport (30 atoms, 8 bands, 797 irreducible k-points): 34 s on 4 vCPUs (AMD EPYC).", "Together these used 50 vCPU-minutes."]}}